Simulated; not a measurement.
{"molecule": "GeEt3Cl", "what": "The cross section and rate for the ionisation of chlorotriethylgermane by electrons, with its polarisability, in the gas", "formula": "C6H15ClGe", "ligands": {"Et": "ethyl"}, "about": "Each species is calculated as one molecule in vacuum, in its lowest form found. Molecules are chosen to fill series, and some have never been made.", "series": ["The ions of MEt3Cl, in the gas", "The ions of GeClX3, in the gas", "The ions of GeEt3X, in the gas", "The ions of GeEtₙCl, in the gas", "The ions of GeEt₄₋ₙClₙ, in the gas"], "method": {"structure": "The lowest form found of the neutral, a singlet, from starts that the learned potential OrbMol-v2 proposed. It was relaxed in ωB97X-D3(BJ), in PySCF.", "cross_section": "The binary-encounter-Bethe (BEB) model of Kim and Rudd (Phys. Rev. A 50, 3954), a formula with no fitted constant, on the binding and kinetic energies of Hartree–Fock orbitals from PySCF 2.15.1. Those are in def2-TZVP. The level with the largest share (97%) of the orbital that ωB97X-D3(BJ)'s ion lacks is moved to ωB97M-V's vertical ionisation energy, as is any that lies above that, and the others keep Hartree–Fock's energies, which are often too deep. The rates depend strongly on those levels, so they're rougher than the peak. It's the total over all the ions that a collision gives, but leaves out excitation followed by autoionisation. Orbitals of like energies are listed together. Atoms beyond Ne have that basis uncontracted, and SBKJC core potentials, after Huo and Kim (Chem. Phys. Lett. 319, 576). Ionisation from those cores is left out.", "on_G₀W₀'s_levels": "The same sum, on ωB97X-D3(BJ)'s orbitals in that basis, with their binding energies from PySCF's G₀W₀ (density-fitted, by analytic continuation), and with no level moved. Each estimates a band of the photoelectron spectrum, without spin–orbit coupling, though beyond about 20 eV a real band often breaks up into satellites. Levels that DFT puts deeper than 40 eV only keep DFT's energies, and are marked so. A level's make-up is Löwdin's, in the free atoms' orbitals.", "dipole_and_polarisability": "ωB97M-V without its VV10 term, in PySCF, with all electrons in x2c-TZVPPall and diffuse functions. The polarisability is the electronic part alone, from the dipole in small static fields."}, "checks_against_measurements": ["On 13 measured peak cross sections of main-group molecules (etchants, CO2 and halides of Si, Ga, Ge and Sn), BEB on Hartree–Fock's levels is off by a mean of 1.54 Å² (20.6%), and it misses the limits that were set beforehand (20% in values, 50% in their differences, and 85% of those with the right sign). Its mean signed error is -9.8%, and its largest is 3.71 Å². Its differences between related molecules are 38% off, and 10 of the 11 that are clearly not zero have the right sign. On those 13, BEB on G₀W₀'s levels is off by 22.7%, and misses the limits too. On 7 more (alcohols, oxides of nitrogen and C2H2), which are too few to judge, the two are off by 12.5% and 20.6%, or 16.1% and 19.5% with a rough value for SiMe4.", "The rates, and the cross sections away from the peak, aren't checked.", "On 240 measured photoelectron bands up to 20 eV, of 50 small closed-shell molecules with no metal (matched in order), G₀W₀ is off by a mean of 0.24 eV (1.6%) and at most 1.0 eV, which passes the limit of 3% that was set beforehand. On 58 measured first bands of closed shells, many with heavy atoms, G₀W₀ is off by a mean of 0.15 eV (1.3%) and at most 0.5 eV, which passes the limit of 3% that was set beforehand. Radicals' aren't checked.", "On 16 measured polarisabilities (of hydrides, halides, three metallocenes and OsO4), ωB97M-V is off by a mean of 0.31 Å³ (3.6%), which passes the limit of 6% that was set beforehand, as do its trends. It had no case like this one, so this counts as unchecked."], "vertical_ionisation_energy_eV": {"ωB97M-V": 9.69, "PBE0-D3(BJ)": 9.35, "r²SCAN-D4": 9.11, "B2GP-PLYP-D3(BJ)": 9.64}, "Hartree–Fock_orbitals_[binding_eV,kinetic_eV,electrons]": [[10.7, 28.9, 4, "moved to the ionisation energy"], [12.2, 24.3, 6], [13.4, 27.8, 4], [13.8, 26.5, 2], [14.1, 31.2, 6], [14.8, 26.9, 2], [15.9, 24.5, 4], [16.6, 23.7, 6], [18.1, 20.5, 2], [22.7, 33.1, 4], [23.4, 30.6, 2], [27.7, 34.5, 4], [27.9, 28.7, 2], [29.0, 17.2, 2], [305.4, 435.9, 12]], "BEB_cross_section_Å²": {"10 eV": 0.0906, "12 eV": 0.713, "15 eV": 2.81, "20 eV": 8.05, "30 eV": 15.7, "50 eV": 21.9, "70 eV": 23.0, "100 eV": 22.2, "200 eV": 17.3, "500 eV": 9.98, "1000 eV": 6.01}, "its_peak": {"eV": 72, "Å²": 23.0}, "BEB_rate_coefficient_for_Maxwellian_electrons_m³_per_s": {"kT = 2 eV": {"value": 4.7e-16, "with_the_methods'_highest_and_lowest_ionisation_energies": [4.7e-16, 6.2e-16]}, "kT = 3 eV": {"value": 4.1e-15, "with_the_methods'_highest_and_lowest_ionisation_energies": [4.1e-15, 4.8e-15]}, "kT = 5 eV": {"value": 2.8e-14, "with_the_methods'_highest_and_lowest_ionisation_energies": [2.8e-14, 3.1e-14]}, "kT = 10 eV": {"value": 1.6e-13, "with_the_methods'_highest_and_lowest_ionisation_energies": [1.6e-13, 1.6e-13]}}, "on_G₀W₀'s_levels": {"G₀W₀_levels_[binding_eV,kinetic_eV,electrons,make-up]": [[10.1, 29.4, 4, "51% C 2p, 25% Cl 3p"], [11.4, 24.4, 4, "69% Cl 3p"], [11.7, 26.0, 2, "47% Cl 3p, 25% C 2p"], [12.7, 28.3, 4, "51% C 2p, 45% H 1s"], [13.0, 26.9, 2, "50% C 2p, 41% H 1s"], [13.2, 31.7, 6, "72% C 2p, 21% H 1s"], [13.9, 27.7, 2, "55% C 2p, 28% H 1s"], [14.9, 25.0, 4, "66% C 2p, 25% H 1s"], [15.5, 24.0, 6, "64% C 2p, 29% H 1s"], [16.6, 21.5, 2, "46% C 2p"], [20.3, 34.0, 4, "39% C 2s, 36% H 1s"], [20.8, 30.8, 2, "35% C 2s, 30% H 1s"], [24.0, 28.7, 2, "43% C 2s, 28% Cl 3s"], [24.1, 35.4, 4, "60% C 2s, 28% H 1s"], [24.5, 17.4, 2, "57% Cl 3s"], [279.5, 435.5, 12, "99% C 1s", "DFT's"]], "BEB_cross_section_Å²": {"12 eV": 0.711, "15 eV": 3.45, "20 eV": 9.5, "30 eV": 18.0, "50 eV": 24.4, "70 eV": 25.4, "100 eV": 24.4, "200 eV": 18.8, "500 eV": 10.8, "1000 eV": 6.47}, "its_peak": {"eV": 69, "Å²": 25.4}, "BEB_rate_coefficient_for_Maxwellian_electrons_m³_per_s": {"kT = 2 eV": 5.2e-16, "kT = 3 eV": 4.7e-15, "kT = 5 eV": 3.3e-14, "kT = 10 eV": 1.8e-13}, "agreement": "Its first level, at 10.05 eV, is 3% above ωB97M-V's vertical ionisation energy without its spin–orbit shift. Its peak is 11% above that on Hartree–Fock's levels, and its rate at kT = 3 eV is 16% above theirs."}, "in_ωB97M-V": {"dipole_moment_D": 2.81, "mean_polarisability_Å³": 17.7}, "atoms_in_ωB97X-D3(BJ)_Å": "Ge 0.000 0.000 0.000; C 1.662 2.230 -0.853; C 1.590 1.108 0.185; H 1.640 1.822 -1.876; H 0.811 2.924 -0.758; H 2.585 2.823 -0.748; H 1.593 1.516 1.211; H 2.467 0.447 0.107; C -2.893 0.166 -0.255; C -1.647 1.035 -0.067; H -2.821 -0.432 -1.177; H -3.026 -0.537 0.584; H -3.809 0.776 -0.321; H -1.710 1.621 0.866; H -1.551 1.763 -0.889; C 1.214 -2.296 1.307; C -0.067 -1.459 1.286; H 1.141 -3.134 2.018; H 2.087 -1.691 1.599; H 1.425 -2.719 0.312; H -0.939 -2.085 1.035; H -0.270 -1.020 2.279; Cl 0.176 -0.955 -1.956", "run_times": ["ωB97X-D3(BJ) relaxations of a neutral species, with its vibrations, and its single points in four functionals and with spin–orbit coupling, and its ions at that structure, its Hartree–Fock orbitals and its dipole in small fields, in PySCF (23 atoms): 1,060 s on 8 vCPUs (Intel Xeon).", "ωB97X-D3(BJ) single points of a neutral and its cation, with the neutral's Hartree–Fock orbitals and G0W0 levels, in PySCF (23 atoms): 336 s on 8 vCPUs (AMD EPYC)."]}